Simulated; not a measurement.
{"formula": "Ta2Se3", "space_group": "P2_1/m", "property": "a calculation that gave no result", "of": {"calculation": "a search for hops in a learned potential", "settings": {"ion": "Se", "by": "interstitial"}}, "method": {"name": "a search for hops in a learned potential, for the crystal as relaxed in r²SCAN", "program": "UPET 0.3.1, and the DFT code"}, "notes": ["The remaining notes are on the crystal's structure and ground state.", "A real form can lie above another if it is made at high pressure or temperature. DFT can also misrank two forms, as r²SCAN puts rutile above anatase, and hcp Co above bcc."], "caution": "The crystal's structure or ground state is in some doubt; see the notes after the results.", "structure": {"cell": {"a": 6.608, "b": 3.427, "c": 9.282, "beta": 104.54}, "sites": [["Ta", "2e", 0.1141, 0.25, 0.1331], ["Ta", "2e", 0.3245, 0.25, 0.5008], ["Se", "2e", 0.5251, 0.25, 0.2953], ["Se", "2e", 0.729, 0.25, 0.0125], ["Se", "2e", 0.9666, 0.25, 0.6579]], "relaxed_in": "r²SCAN", "starting_structure": "a calculated one from the Materials Project"}, "ground_state": {"method": "r²SCAN", "program": "dft", "energy_above_hull_meV_per_atom": 19, "magnetic_order": "none"}, "notes_on_the_results": {"notes": ["No barrier is given for interstitial Se, since the search in the learned potential failed to reach the saddle of a hop that may decide the barrier, and a second search, in PET-OMat, gave no sound path either. So DFT had no sound path to calculate. The search ran in the learned potential PET-MAD, in a supercell of 60 atoms that repeats every 10.0 Å, with the crystal's lattice held. The interstitial and its saddles were then relaxed again in a cell of 240 atoms (16.7 Å), whose energies are given. In PET-MAD the perfect supercell is slightly unstable: relaxed from small random shifts, its atoms end up to 0.26 Å from their sites, and its energy falls by 1.4 meV per atom, or 0.08 eV in all. The hops are those of the distorted supercell, with one of each kind standing for the rest. The interstitial can rest in several forms. Form A is a pair of Se atoms 2.30 Å apart that share one Se3 site. Form B, which is 0.84 eV higher, is at (0.23, 0.25, 0.87), with 3 Ta at 2.56 Å and 3 Se at 2.58 to 2.73 Å. Form C, which is 0.05 eV higher, is at (0.21, 0.16, 0.72), with 1 Ta at 2.49 Å and 2 Se at 2.30 to 2.65 Å. Form D, which is 0.54 eV higher, is a pair of Se atoms 2.31 Å apart that share one Se3 site. Energies are counted from the interstitial's lowest form. The interstitial's lowest hops are one from form D to form B, in which 2 atoms move together, by 1.50 and 0.84 Å, with its saddle at 0.64 eV in the smaller cell; one from form A to form D, in which the interstitial only turns in place, 2 atoms moving by 1.55 and 1.32 Å, at 0.68 eV in the smaller cell; one from form C to form D, in which 2 atoms move together, by 3.40 and 0.84 Å, at 0.69 eV in the smaller cell; one from form A to form B, in which 2 atoms move together, by 1.04 and 1.02 Å, at 0.84 eV; one from form A to form A, in which 3 atoms move together, by 2.07, 1.35 and 1.35 Å, at 0.94 eV (0.55 in the smaller cell). A saddle that is given only for the smaller cell couldn't be followed into the larger. Of 40 candidate hops, 11 were followed to a saddle. As the potential relaxes them, without DFT, the hops that it followed to a saddle cross the crystal along b at 0.69 eV, which is at best an upper limit. That figure doesn't count as a value. As the potential relaxes it, a form of the interstitial has equivalent places 0.6 Å apart, which the search counts as one. No saddle was sought for the step between them, so if the path needs that step, the barrier may be higher. Halfway along, and roughly relaxed by the potential in the smaller cell, one hop whose saddle wasn't reached lies at 0.28 eV. The search broke down there, so that is no result. Its band had its highest image at 21.10 eV when given up, which is no result either. The search was then repeated with PET-OMat as the potential. As the potential relaxes them, without DFT, the hops that it followed to a saddle cross the crystal along b at 0.28 eV, which fails a check and may be far off. That figure doesn't count as a value. Halfway along, and roughly relaxed by the potential in the smaller cell, one hop whose saddle wasn't reached lies at 0.50 eV. The search broke down there, so that is no result. Its band had its highest image at 13.41 eV when given up, which is no result either. Every barrier, place, length and energy here, but the perfect crystal's, comes from structures that the learned potential relaxed and DFT didn't. Fixed settings of the search for hops, unless a run says otherwise: BFGS relaxes the defect's forms to 0.015 eV/Å or for 150 steps, whichever comes first. Each hop is first relaxed halfway along, in up to 5 of the roomiest ways past the atoms in between. Only hops that may bear on a barrier, and a few more, get a band, by one of those ways. Another way gets one only if its middle lies below that band's top, so a lower way can be missed. A band starts with 5 to 9 images between its ends, and has springs of 1 eV/Å² and the improved tangent. FIRE moves it to 0.3 eV/Å or for 25 steps, and then, with its top image climbing and looser limits for the others, to 0.04 eV/Å or for 80 steps. A band that passes a resting place is split there. A top image that hasn't settled is then moved on its own, by BFGS. A hop is given up if its ends relax to other places, if over 0.12 eV/Å is left on its top image, or if an atom jumps over 2.2 Å between images. In a larger cell BFGS relaxes each form and saddle to 0.01 eV/Å or for 110 steps, with a saddle kept from moving along its band. Any band still running 120 minutes into the search is stopped, and so is any relaxation at 180 minutes. Within one search, any second potential only recalculates the energies, with no atom moved, and its figures aren't given here.", "The remaining notes are on the crystal's structure and ground state.", "Another structure of this formula, one built by analogy with a form of Nb₂Te₃, in space group C2/m, lies 6 meV per atom below the crystal."]}, "run_times": {"this_calculation": ["The learned potential PET-MAD, relaxations and nudged elastic bands for an interstitial's hops, then single points of the smaller cell in PET-OMat (61 atoms, at least 11 paths, minima and saddles relaxed again with 241 atoms): 63 min on 16 vCPUs (AMD EPYC).", "The learned potential PET-OMat, relaxations and nudged elastic bands for an interstitial's hops, then single points of the smaller cell in PET-MAD (61 atoms, at least 20 paths, minima and saddles relaxed again with 241 atoms): 64 min on 16 vCPUs (AMD EPYC).", "Together these used 34 vCPU-hours."]}}